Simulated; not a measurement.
{"formula": "Sr2Np2O7", "space_group": "P2_1/m", "property": "magnetic ground state among collinear orders", "method": {"name": "r²SCAN+U (U = 1 eV on Np)", "program": "dft", "known_error": "Our tests don't give its error for the magnetic order of a compound of Np or Pu, and it can choose the wrong order, or give one to a crystal that really has none."}, "notes": ["The moments are spins alone, and a site's is that within a sphere whose radius is about 0.4 of its atom's shortest bond.", "A label such as Np1 counts that element's sites, in the structure's order.", "The values with spin–orbit coupling rest on a further run, with no atom moved and the spins started along c. All the others leave it out. A small change in an actinide's spin doesn't show that the coupling matters little.", "The moments on neptunium are the spins alone, without the orbital moment, which opposes the spin and is usually as large or larger. The real moments on neptunium, and their order, may be quite different, or they may vanish.", "With spin–orbit coupling a gap in r²SCAN+U is usually too narrow, so it needn't be nearer the real one than the gap without."], "caution": "Some of these results are doubtful; see the notes after them.", "structure": {"cell": {"a": 6.57, "b": 7.988, "c": 6.976, "beta": 110.81}, "sites": [["Sr", "2a", 0, 0, 0], ["Sr", "2e", 0.0184, 0.25, 0.4868], ["Np", "2d", 0.5, 0, 0.5], ["Np", "2e", 0.4906, 0.25, 0.9683], ["O", "2e", 0.1744, 0.25, 0.8678], ["O", "2e", 0.4341, 0.25, 0.6039], ["O", "2e", 0.8131, 0.25, 0.0921], ["O", "4f", 0.1758, 0.5225, 0.397], ["O", "4f", 0.4537, 0.0444, 0.1706]], "relaxed_in": "r²SCAN+U (U = 1 eV on Np)", "starting_structure": "a guess, made by putting other elements into another crystal's structure, and relaxing or resizing it with learned potentials"}, "values": {"magnetic_order": "ferrimagnetic", "kind_of_order_is_decided_in_this_method": true, "net_moment_μB_per_formula_unit": 0.0, "site_moments_μB": {"Np1": 1.74, "Np2": -1.7, "O1": 0.1, "O3": 0.09, "O4": -0.09}, "with_spin_orbit": {"sizes_of_spin_moments_μB": {"Np": 1.58}}, "without_it_on_the_same_k_points": {"sizes_of_spin_moments_μB": {"Np": 1.72}}, "list_of_orders": [{"order": "the ground state's order (spins opposed in all of the Np1–Np2 pairs at 3.85 Å, none of the Np2–Np2 pairs at 4.02 Å, all of the Np1–Np2 pairs at 4.19 Å and all at 6.47 Å)", "energy_meV_per_magnetic_atom": -5.2}, {"order": "spins opposed in all of the Np1–Np2 pairs at 3.85 Å, none of the Np2–Np2 pairs at 4.02 Å, all of the Np1–Np2 pairs at 4.19 Å and none at 6.47 Å", "energy_meV_per_magnetic_atom": -4.6}, {"order": "spins opposed in all of the Np1–Np2 pairs at 3.85 Å, all of the Np2–Np2 pairs at 4.02 Å, none of the Np1–Np2 pairs at 4.19 Å and none at 6.47 Å", "energy_meV_per_magnetic_atom": -4.4}, {"order": "parallel spins", "energy_meV_per_magnetic_atom": 0}]}, "ground_state": {"method": "r²SCAN+U", "program": "dft", "energy_above_hull_meV_per_atom": 0}, "notes_on_the_results": {"notes": ["By their coarse meshes of k-points, the list's energies can be several meV off.", "Spins are opposed in all of the Np1–Np2 pairs at 3.85 Å and in none of the Np1–Np1 pairs at 3.99 Å.", "This is the lowest state found from 15 collinear starts. The list's distances and energies, per Np, are from rougher runs with fewer k-points, on the structure relaxed from parallel spins. With the full k-points, and relaxed only where that promised a gain, this state lies 4.1 meV per Np below parallel spins. Relaxing this order promised next to no gain, so its structure is the one to which the parallel start relaxed. The list leaves out further states, from −4.3 up.", "The electrons with a U may settle in several states, and this is the lowest that a search found in this cell."]}}